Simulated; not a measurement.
{"formula": "Y2Ni4IrAs3", "space_group": "P-4m2", "property": "band gap", "method": {"name": "HSE06, without phonons or spin–orbit coupling", "program": "dft", "known_error": "In our tests HSE06 closed several narrow gaps, of up to 0.3 eV, and an optical one of 0.75 eV. A zero can also be false where the real crystal has a lower symmetry."}, "values": {"band_gap_eV": 0.0, "band_gap_with_spin_orbit_eV": null}, "structure": {"cell": {"a": 3.964, "c": 9.977}, "sites": [["Y", "2g", 0, 0.5, 0.2478], ["Ni", "1a", 0, 0, 0], ["Ni", "1b", 0.5, 0.5, 0], ["Ni", "2g", 0, 0.5, 0.643], ["Ir", "1c", 0.5, 0.5, 0.5], ["As", "1d", 0, 0, 0.5], ["As", "2g", 0, 0.5, 0.8712]], "relaxed_in": "r²SCAN", "starting_structure": "a calculated one from the Alexandria database"}, "ground_state": {"method": "r²SCAN", "program": "dft", "energy_above_hull_meV_per_atom": 113, "band_gap_eV": 0.0, "band_gap_with_spin_orbit_eV": 0.0, "magnetic_order": "none"}, "notes_on_the_results": {"notes": ["HSE06 with spin–orbit coupling wasn't run, since so plain a metal would have no gap with it either."]}, "run_times": {"this_property": ["HSE06 single point with band energies (10 atoms, 147 k-points, bands at 11 k-points): 37 s on 16 vCPUs (AMD EPYC)."]}}